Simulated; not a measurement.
{"formula": "La3Si2O", "space_group": "C2/c", "property": "orbital make-up of the electronic states", "method": {"name": "r²SCAN, with Löwdin's projections of the states", "program": "our DFT code", "known_error": "In our tests on 61 crystals, our DFT code and VASP agreed within 0.05 eV on a centre and 1 point on a share nine times in ten, but another choice of orbitals often changes a share by 10 to 60% of itself, and typically moves a centre by 0.1 eV, or by 0.3 for an early metal's d and 0.7 for a metal's p."}, "notes": ["Our DFT code projects the states on free atoms' orbitals, made orthogonal by Löwdin's method, and our own script averages over energy, so counts and shares are approximate.", "A shell's centre is the mean energy of the middle 80% of its filled states, over all its element's atoms, and its marks are the means around their 10% and 90% points. Its count includes its share of the bonds, so a formally empty shell has one too.", "What a shell has below the lowest energy that is counted, as in the 2s bands of N, O and F, is left out, so its count can be short.", "Energies are from the Fermi level, and states are counted down to −12 eV. A shell may have gaps between its marks, so its centre is a mean and needn't be a level. Weight in a distant band can pull a mark far out, and the centre too.", "Densities of states are of both spins, and are converged to about 5%, except beside narrow peaks and in dips. Those at the Fermi level are averaged over about 0.1 eV, so beside a steep edge they take in its tail.", "The rest of the states lies in shells that aren't named, such as most elements' outer s, or in no orbital, as between the atoms. Most metals' empty p shells aren't projected on, so their neighbours' counts and shares take in part of that weight.", "The d shell of La is wide enough to take in part of the neighbours' states, so its weight in the filled states and at the Fermi level can be too high.", "The f shell of La is empty in the free atom, so its count is mixed in from other states, and its weight in the filled states and at the Fermi level depends much on the projection."], "structure": {"cell": {"a": 12.265, "b": 6.278, "c": 8.053, "beta": 101.65}, "sites": [["La", "4e", 0, 0.0947, 0.25], ["La", "8f", 0.1454, 0.3918, 0.6501], ["Si", "8f", 0.1756, 0.1297, 0.0185], ["O", "4e", 0, 0.453, 0.25]], "relaxed_in": "r²SCAN", "starting_structure": "a calculated one from the Alexandria database"}, "values": {"filled_shells": {"La 5d": {"electrons_per_atom": 1.9, "centre_eV": -2.66, "lower_mark_eV": -6.3, "upper_mark_eV": -0.5}, "La 4f": {"electrons_per_atom": 0.2, "centre_eV": -2.6, "lower_mark_eV": -5.5, "upper_mark_eV": -0.4}, "Si 3p": {"electrons_per_atom": 2.9, "centre_eV": -2.15, "lower_mark_eV": -4.3, "upper_mark_eV": -1.0}, "O 2p": {"electrons_per_atom": 4.6, "centre_eV": -5.14, "lower_mark_eV": -5.3, "upper_mark_eV": -4.7}}, "states_at_the_fermi_level_per_eV_per_atom": 0.55, "mean_states_per_eV_per_atom_in_ranges_from_the_fermi_level": {"−1.5 to 0 eV": 0.46, "−0.3 to 0 eV": 0.35, "0 to 0.3 eV": 0.71, "0 to 1.5 eV": 0.89}, "shares_at_the_fermi_level_percent": {"La 5d": 72, "Si 3p": 11, "La 4f": 8, "O 2p": 1, "the rest": 9}, "states_at_the_fermi_level_per_eV_per_atom_of_its_element": {"La 5d": 0.78, "La 4f": 0.082, "Si 3p": 0.18, "O 2p": 0.041}}, "ground_state": {"method": "r²SCAN", "program": "our DFT code", "energy_above_hull_meV_per_atom": 84, "magnetic_order": "none"}, "notes_on_the_results": {"notes": ["Within 1.5 eV of the Fermi level the density of states, per eV and atom and averaged over about 0.1 eV, is highest (1.72) at the upper end of that range. Within 1.5 eV of the Fermi level it is lowest (0.091) at −0.60 eV."]}, "run_times": {"this_property": ["Our DFT code, r²SCAN single point with density of states (12 atoms, 245 k-points, 1,296-point k-mesh for the density of states): 58 s on 16 vCPUs (AMD EPYC)."]}}